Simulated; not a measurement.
{"formula": "SrSiO3", "space_group": "C2/c", "property": "relaxed structure and ground state", "method": {"name": "LDA", "program": "dft", "in_general": "The crystal is relaxed with density functional theory in a plane-wave PAW code, using LDA, the local density approximation, with spin. DFT starts from a learned potential's guess (PET-MAD or PET-OMat) where that lies near the starting structure, and from the starting structure too where the guess goes far. A few collinear magnetic orders are tried wherever a moment survives, and the relaxation keeps the starting symmetry unless such an order lowers it. All this is at 0 K, for perfectly ordered crystals, without zero-point energy, spin–orbit coupling, a Hubbard U or long-range dispersion forces.", "caveats": ["Its PAW files were made for PBE, and in tests two programs' LDA formation energies typically differed by 0.01 eV per atom, and by 0.02 in oxides."]}, "values": {"volume_Å3_per_atom": 14.2, "density_g_per_cm3": 3.83, "formation_energy_eV_per_atom": -3.355, "band_gap_eV": 4.71, "least_direct_gap_eV": 4.77, "magnetic_order": "none"}, "structure": {"cell": {"a": 12.141, "b": 7.029, "c": 10.741, "beta": 111.6}, "sites": [["Sr", "4c", 0.25, 0.25, 0], ["Sr", "8f", 0.0861, 0.2427, 0.4992], ["Si", "4e", 0, 0.8349, 0.25], ["Si", "8f", 0.1254, 0.4567, 0.2465], ["O", "4e", 0, 0.3653, 0.25], ["O", "8f", 0.048, 0.0632, 0.8918], ["O", "8f", 0.1085, 0.3085, 0.7485], ["O", "8f", 0.1269, 0.4074, 0.1025], ["O", "8f", 0.2243, 0.4048, 0.3872]], "relaxed_in": "LDA", "starting_structure": "a measured one from the Crystallography Open Database", "before_relaxation": {"space_group": "C2/c", "cell": {"a": 12.333, "b": 7.146, "c": 10.885, "beta": 111.57}, "sites": [["Sr", "4c", 0.25, 0.25, 0], ["Sr", "8f", 0.0873, 0.2396, 0.4992], ["Si", "4e", 0, 0.8319, 0.25], ["Si", "8f", 0.1241, 0.4574, 0.246], ["O", "4e", 0, 0.369, 0.25], ["O", "8f", 0.0468, 0.0658, 0.8888], ["O", "8f", 0.1072, 0.3097, 0.7495], ["O", "8f", 0.1272, 0.4067, 0.1045], ["O", "8f", 0.222, 0.4059, 0.3832]]}}, "measured": ["Measured at 293 K: a = 12.333 Å, b = 7.146 Å, c = 10.885 Å and β = 111.57° (Nishi, Acta Crystallographica C, 1997; COD 2006166). The relaxed volume is 4.5% smaller. In the measured cell, the relaxed fractional coordinates put every atom within 0.05 Å of its measured place."], "notes_on_the_results": {"notes": ["Relaxed SrSiO₃: space group C2/c, 30 atoms in the primitive cell, 14.20 Å³ per atom, 3.83 g/cm³", "Neighbours: Sr1 and Sr2 have 8 O at 2.40 to 2.68 Å. Si1 and Si2 have 4 O at 1.59 to 1.67 Å [SiO₄ tetrahedron, angles 105 to 127°]. O1 and O3 have 2 Si at 1.66 to 1.67 Å (135° apart) and 2 Sr at 2.63 to 2.65 Å. O2, O4 and O5 have 1 Si at 1.59 Å and 3 Sr at 2.40 to 2.68 Å. The shortest Si–Si distance is 3.07 Å, Sr–Si 3.27 Å and Sr–Sr 3.98 Å.", "Formation energy: −3.355 eV per atom, from fcc Sr (space group Fm-3m), Si (space group Fd-3m) and O₂ molecules.", "Magnetism: no moments survive from a start with parallel spins.", "Band gap (LDA): 4.71 eV, indirect, from a point near k = (0.09, 0, 0.29) to Γ. At their nearest, the two edges' k-points lie 0.21 Å⁻¹ apart. The least direct gap is 4.77 eV, at Γ. Here k is in the reciprocal axes of the conventional cell."]}, "run_times": {"this_calculation": ["LDA single point (30 atoms, 24 k-points, spin-polarised): 18 s on 4 vCPUs (AMD EPYC).", "LDA single point (30 atoms, 96 k-points): 8 s on 16 vCPUs (AMD EPYC).", "LDA relaxation (30 atoms, 24 k-points, 5 steps): 5 s on 16 vCPUs (AMD EPYC).", "LDA single point with band energies (30 atoms, 24 k-points, bands at 52 k-points): 10 s on 16 vCPUs (Intel Xeon).", "LDA single point with band energies (30 atoms, 24 k-points, bands at 16 k-points): 18 s on 4 vCPUs (AMD EPYC).", "Together these used 8.5 vCPU-minutes."]}}